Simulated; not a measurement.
{"material": "amorphous SiO₂/largely crystalline HfO₂ with an oxide layer of 75% In and 25% Lu", "family": "dipole layers between amorphous silica and largely crystalline hafnia", "design": {"dopant": "In", "codopant": "Lu", "share": 25}, "added_cations_1e14_per_cm2": {"In": 5.44, "Lu": 1.81}, "method": "Learned potentials made this structure. NEP89 quenched the two films, and PET-MAD relaxed them, and then, with every mass set to 25 u, melted the middle of the stack at 5000 K, held it at 3200 K for 4.5 ps, cooled it to 1400 K in 9 ps and then to 100 K, and relaxed it. r²SCAN at 500 eV (PAW, Γ point, dipole correction) then relaxed it for up to 12 steps, towards 0.12 eV/Å. Atoms tagged 0 stayed where the potentials put them, and those tagged 2 moved as one body. The undoped stacks' and crystalline oxides' values were calculated beforehand in the DFT code, with the same PAW files. A threshold shift is the vacuum step of a blank, which is the same stack with a layer of HfO₂, less this stack's.", "check_against_measurements": "This method missed its check: for six elements, differences between mean shifts were 0.32 V off, where 0.25 was allowed and predicting no change gives 0.44. That supports a large change's direction, and not its size. The other quantities are unchecked. No measured shift was compared for In. No measured shift was compared for Lu.", "limits": "There is no silicon channel, gate metal or fixed charge, and the layer was put at the interface by hand. The potentials have no explicit long-range electrostatics. PET-MAD's energies favour large dipoles more than r²SCAN's do, so it probably exaggerates differences between layers. The slab's free faces can set its gap. The melt's height is fixed by an assumed volume for each oxide, which the added thickness mostly repeats.", "note": "This is one small glass. Its step scatters from glass to glass by 0.6 to 1.2 V, depending on the layer, so only the mean of many is a prediction. A state's shares are as the DFT code divides it among the atoms, and another division would give other shares.", "zero_of_the_shifts": "The blank only adds HfO₂ to HfO₂, which should shift nothing, yet its vacuum step lies 0.26 ± 0.05 V from that of the stack with no layer, for an unknown cause. So the zero of these shifts is unsure by about that much, and those from the blank were mostly more negative than the measured ones. This layer's mean shift is negative from the blank and positive from the stack with no layer, so the calculation doesn't show which way it moves a threshold.", "threshold_shift_of_all_cells_V": {"mean": -0.205, "standard_error": 0.072, "cells": 127, "mean_from_the_stack_with_no_layer": 0.057}, "r2SCAN": {"vacuum_step_hafnia_less_silica_eV": 0.866, "slab_gap_eV": 1.897, "highest_filled_state_shares": {"O": 0.95, "Si": 0.0, "Hf": 0.05, "Lu": 0.0, "In": 0.0}, "lowest_empty_state_shares": {"O": 0.55, "Si": 0.06, "Hf": 0.01, "Lu": 0.0, "In": 0.39}, "threshold_shift_V": -1.32, "largest_force_left_eV_per_angstrom": 0.11, "dopants": {"In": {"effective_coordination_number": 4.43, "oxygen_bond_angstrom": 2.116, "share_of_its_oxygens_on_Si": 0.55, "share_of_its_oxygens_on_Hf": 0.45}, "Lu": {"effective_coordination_number": 5.37, "oxygen_bond_angstrom": 2.193, "share_of_its_oxygens_on_Si": 0.18, "share_of_its_oxygens_on_Hf": 0.82}}, "Si_O_Si_bridges": 41, "oxygens_on_one_Si": 14, "O_O_bonds": 0}, "structure_from_the_learned_potentials": {"cell_angstrom": [10.5, 10.5, 29.0], "elements": "O O Si Si Si O O O Si O O Si O O Si O Si O Si Si O O O O O Si O Si O O O O Si O Si Si O O Si O O O O Si O O O O O O Si O O Si O O O O O O Si O Si O Si Si O O O Si Si O O O O O O O Hf O O Hf O Hf O Hf Hf O Hf O Hf Hf O O Hf O O O Hf O O O O O O Hf O O Hf O O Hf O O Hf O Hf O Hf O Hf Hf Hf O Hf O Hf O O O Hf O O O O O O O O O Hf O O Hf Lu O O Lu O O O In O In O O O In In O In In O O", "tags": "11100011100110011011101000011110000000100010011110101111001111101011100022111121112122111221121122212221122111211111211112212211121212112211111211111111111111111111", "positions_angstrom": [[6.413, 8.679, 9.895], [10.234, 1.238, 9.116], [7.752, 6.068, 12.786], [5.177, 0.056, 6.764], [10.236, 8.836, 7.15], [8.065, 0.122, 8.464], [1.719, 2.194, 12.693], [1.67, 10.396, 10.263], [5.546, 2.137, 11.354], [1.141, 4.42, 7.544], [4.697, 5.555, 5.584], [0.84, 3.161, 11.66], [7.091, 2.245, 11.82], [2.021, 5.082, 5.179], [1.091, 3.98, 5.978], [2.295, 7.535, 11.632], [6.691, 9.532, 15.166], [6.965, 6.523, 6.727], [9.318, 10.459, 9.45], [4.893, 4.695, 9.427], [1.174, 6.542, 9.182], [5.476, 10.496, 8.327], [8.018, 6.789, 9.124], [4.266, 1.364, 6.365], [8.49, 2.088, 6.735], [3.159, 6.142, 5.71], [2.283, 10.496, 5.394], [5.31, 9.858, 9.797], [1.044, 4.717, 11.974], [1.494, 2.627, 10.216], [5.609, 6.032, 10.122], [9.384, 10.019, 6.354], [2.674, 8.983, 5.908], [4.204, 9.258, 6.485], [2.622, 1.268, 6.378], [8.585, 3.684, 6.391], [8.774, 4.814, 7.571], [2.877, 6.382, 7.297], [1.346, 1.223, 9.38], [6.706, 0.15, 6.158], [2.934, 7.616, 5.026], [1.292, 8.655, 6.739], [4.45, 2.188, 12.55], [8.154, 0.487, 6.886], [1.854, 2.555, 5.799], [8.963, 10.09, 10.945], [3.274, 4.827, 9.293], [3.304, 9.722, 12.835], [5.232, 3.346, 10.28], [9.471, 7.399, 6.958], [3.151, 2.399, 13.506], [7.084, 4.106, 5.8], [0.31, 8.681, 13.14], [8.306, 3.087, 12.517], [5.444, 0.621, 10.769], [8.009, 8.876, 14.403], [10.009, 3.853, 5.545], [5.543, 4.683, 7.948], [6.774, 9.093, 16.752], [7.522, 7.223, 11.61], [6.797, 7.136, 10.115], [4.813, 7.594, 12.501], [3.604, 8.489, 11.892], [2.164, 1.002, 7.937], [5.191, 7.169, 14.031], [2.068, 5.464, 8.36], [9.756, 2.743, 11.818], [3.973, 8.972, 10.313], [2.848, 1.304, 14.686], [8.352, 6.4, 7.59], [6.032, 5.204, 6.474], [10.206, 9.215, 8.731], [9.46, 3.337, 22.33], [1.954, 10.197, 21.711], [1.932, 0.699, 17.995], [9.395, 8.491, 17.199], [3.19, 2.883, 16.933], [4.578, 0.346, 17.708], [3.396, 8.598, 22.159], [9.663, 5.135, 20.254], [9.857, 0.292, 18.35], [0.546, 4.964, 16.636], [10.038, 8.681, 23.974], [5.871, 3.488, 21.012], [1.984, 1.602, 23.636], [3.165, 1.561, 21.973], [8.805, 2.176, 18.673], [4.754, 6.897, 18.21], [6.709, 4.546, 18.096], [4.213, 3.379, 22.126], [8.771, 1.418, 22.125], [3.792, 1.89, 18.621], [8.676, 8.507, 19.828], [6.895, 4.753, 22.87], [6.068, 0.051, 21.103], [5.371, 8.558, 14.887], [9.85, 7.031, 22.088], [7.297, 7.744, 23.901], [6.022, 6.617, 22.949], [2.345, 1.924, 20.11], [9.965, 10.172, 21.834], [1.589, 3.553, 21.836], [2.065, 8.649, 23.79], [6.831, 2.066, 21.991], [2.838, 8.429, 17.26], [0.711, 6.924, 23.549], [1.808, 6.813, 21.851], [6.003, 9.217, 19.257], [4.769, 8.916, 17.494], [2.604, 5.055, 20.036], [1.977, 5.028, 23.859], [3.897, 4.624, 15.883], [4.886, 1.543, 20.378], [5.786, 4.09, 16.265], [5.782, 7.227, 19.977], [7.756, 0.692, 19.947], [8.804, 5.241, 22.09], [8.167, 3.526, 17.245], [0.844, 3.984, 19.894], [2.521, 5.528, 16.999], [9.482, 6.888, 18.911], [3.108, 5.174, 22.15], [0.596, 3.386, 23.53], [7.443, 6.882, 21.442], [8.467, 8.54, 22.496], [9.98, 1.42, 23.818], [1.544, 1.841, 16.315], [10.071, 2.058, 20.374], [0.717, 5.732, 18.579], [7.464, 10.334, 22.494], [2.528, 6.835, 18.789], [10.001, 5.211, 23.871], [0.336, 3.157, 18.062], [5.481, 8.389, 21.712], [7.538, 3.554, 19.732], [3.558, 7.963, 20.194], [4.026, 6.764, 23.211], [4.392, 0.022, 22.397], [5.092, 3.615, 18.934], [7.323, 6.33, 18.811], [8.03, 9.777, 18.36], [6.446, 0.535, 14.81], [4.126, 6.321, 14.814], [0.772, 10.27, 23.424], [0.754, 0.301, 19.97], [3.326, 3.834, 14.18], [7.896, 4.647, 12.108], [7.122, 2.349, 15.695], [0.685, 3.382, 15.47], [0.867, 8.168, 19.057], [5.137, 5.604, 21.066], [8.871, 8.858, 12.506], [0.677, 6.421, 15.078], [9.297, 7.395, 15.433], [0.699, 0.053, 15.558], [8.289, 2.931, 14.09], [6.596, 6.31, 13.889], [0.902, 9.38, 17.302], [1.594, 10.258, 13.731], [7.68, 1.074, 17.348], [0.948, 6.475, 13.024], [1.63, 8.415, 9.772], [9.277, 5.951, 16.953], [9.156, 6.632, 13.374]]}, "structure_after_r2SCAN": {"cell_angstrom": [10.5, 10.5, 29.0], "elements": "O O Si Si Si O O O Si O O Si O O Si O Si O Si Si O O O O O Si O Si O O O O Si O Si Si O O Si O O O O Si O O O O O O Si O O Si O O O O O O Si O Si O Si Si O O O Si Si O O O O O O O Hf O O Hf O Hf O Hf Hf O Hf O Hf Hf O O Hf O O O Hf O O O O O O Hf O O Hf O O Hf O O Hf O Hf O Hf O Hf Hf Hf O Hf O Hf O O O Hf O O O O O O O O O Hf O O Hf Lu O O Lu O O O In O In O O O In In O In In O O", "tags": "11100011100110011011101000011110000000100010011110101111001111101011100022111121112122111221121122212221122111211111211112212211121212112211111211111111111111111111", "positions_angstrom": [[6.498, 8.678, 9.873], [10.269, 1.249, 9.101], [8.091, 6.102, 12.694], [5.177, 0.056, 6.764], [10.236, 8.836, 7.15], [8.065, 0.122, 8.464], [1.997, 2.275, 12.636], [1.692, 10.383, 10.257], [5.747, 2.172, 11.291], [1.141, 4.42, 7.544], [4.697, 5.555, 5.584], [1.062, 3.181, 11.612], [7.309, 2.347, 11.662], [2.021, 5.082, 5.179], [1.091, 3.98, 5.978], [2.557, 7.442, 11.57], [7.084, 9.585, 15.086], [6.965, 6.523, 6.727], [9.341, 10.476, 9.436], [4.929, 4.723, 9.439], [1.182, 6.561, 9.17], [5.476, 10.496, 8.327], [8.062, 6.784, 9.111], [4.266, 1.364, 6.365], [8.49, 2.088, 6.735], [3.159, 6.142, 5.71], [2.283, 10.496, 5.394], [5.418, 9.876, 9.802], [1.244, 4.744, 11.868], [1.637, 2.61, 10.156], [5.69, 6.037, 10.123], [9.384, 10.019, 6.354], [2.674, 8.983, 5.908], [4.204, 9.258, 6.485], [2.622, 1.268, 6.378], [8.585, 3.684, 6.391], [8.774, 4.814, 7.571], [2.877, 6.382, 7.297], [1.379, 1.21, 9.378], [6.706, 0.15, 6.158], [2.934, 7.616, 5.026], [1.292, 8.655, 6.739], [4.707, 2.21, 12.514], [8.154, 0.487, 6.886], [1.854, 2.555, 5.799], [8.981, 10.135, 10.931], [3.305, 4.859, 9.286], [3.549, 9.618, 12.861], [5.307, 3.356, 10.231], [9.471, 7.399, 6.958], [3.424, 2.499, 13.461], [7.084, 4.106, 5.8], [0.654, 8.786, 12.934], [8.546, 3.138, 12.38], [5.65, 0.644, 10.738], [8.458, 8.935, 14.41], [10.009, 3.853, 5.545], [5.543, 4.683, 7.948], [7.123, 9.16, 16.673], [7.75, 7.256, 11.553], [6.883, 7.146, 10.146], [5.107, 7.576, 12.352], [3.828, 8.44, 11.853], [2.164, 1.002, 7.937], [5.556, 7.219, 13.892], [2.068, 5.464, 8.36], [9.992, 2.726, 11.733], [4.074, 9.025, 10.293], [3.17, 1.392, 14.625], [8.352, 6.4, 7.59], [6.032, 5.204, 6.474], [10.206, 9.215, 8.731], [10.031, 3.492, 22.242], [2.526, 10.353, 21.623], [2.46, 0.791, 17.931], [9.852, 8.575, 17.148], [3.651, 2.984, 16.823], [5.133, 0.538, 17.662], [3.968, 8.753, 22.072], [10.214, 5.247, 20.178], [10.382, 0.39, 18.272], [1.03, 5.074, 16.57], [10.61, 8.837, 23.886], [6.44, 3.646, 20.933], [2.556, 1.758, 23.548], [3.737, 1.717, 21.885], [9.305, 2.271, 18.569], [5.28, 7.017, 18.165], [7.241, 4.69, 17.972], [4.785, 3.535, 22.038], [9.343, 1.574, 22.037], [4.328, 2.075, 18.542], [9.208, 8.654, 19.764], [7.467, 4.909, 22.782], [6.63, 0.212, 21.026], [5.838, 8.638, 14.616], [10.422, 7.187, 22.001], [7.869, 7.9, 23.813], [6.593, 6.773, 22.861], [2.87, 2.109, 20.015], [10.536, 10.328, 21.746], [2.161, 3.709, 21.748], [2.637, 8.805, 23.702], [7.403, 2.218, 21.881], [3.329, 8.551, 17.181], [1.282, 7.079, 23.462], [2.38, 6.968, 21.763], [6.56, 9.372, 19.221], [5.211, 9.085, 17.588], [3.154, 5.192, 19.943], [2.549, 5.184, 23.771], [4.338, 4.71, 15.776], [5.425, 1.701, 20.3], [6.238, 4.228, 16.165], [6.373, 7.359, 19.905], [8.288, 0.84, 19.821], [9.376, 5.396, 22.003], [8.643, 3.594, 17.116], [1.401, 4.082, 19.817], [3.011, 5.647, 16.899], [10.014, 7.006, 18.888], [3.68, 5.329, 22.062], [1.168, 3.541, 23.442], [8.017, 7.021, 21.35], [9.039, 8.696, 22.408], [10.552, 1.576, 23.73], [1.942, 1.963, 16.319], [10.602, 2.206, 20.261], [1.241, 5.835, 18.5], [8.036, 10.49, 22.406], [3.052, 6.948, 18.728], [10.572, 5.367, 23.783], [0.866, 3.258, 17.95], [6.053, 8.544, 21.624], [8.065, 3.703, 19.603], [4.1, 8.21, 20.048], [4.598, 6.92, 23.123], [4.964, 0.177, 22.31], [5.622, 3.762, 18.818], [7.86, 6.469, 18.724], [8.527, 9.872, 18.258], [6.879, 0.592, 14.716], [4.472, 6.423, 14.697], [1.344, 10.426, 23.336], [1.297, 0.438, 19.897], [3.668, 3.947, 14.079], [8.222, 4.706, 11.962], [7.513, 2.41, 15.642], [1.134, 3.507, 15.385], [1.374, 8.261, 18.98], [5.693, 5.766, 20.988], [9.179, 8.907, 12.479], [1.057, 6.556, 15.012], [9.661, 7.444, 15.42], [1.054, 0.175, 15.532], [8.547, 3.001, 13.949], [6.933, 6.31, 13.796], [1.388, 9.478, 17.24], [1.883, 10.343, 13.696], [8.227, 1.125, 17.217], [1.245, 6.464, 12.978], [1.67, 8.395, 9.866], [9.735, 6.013, 16.931], [9.492, 6.685, 13.271]]}, "run_times": ["melt and quench of 2 cells with the learned potential PET-MAD, 64 runs (164 atoms): 2,206 to 5,253 s each on 4 vCPUs (AMD EPYC, Intel Xeon).", "r²SCAN relaxation, 128 runs (164 atoms): 121 to 874 s each on 16 vCPUs (AMD EPYC, Intel Xeon).", "HSE06 single point, 4 runs (164 atoms): 380 to 559 s each on 16 vCPUs (AMD EPYC)."]}